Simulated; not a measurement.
{"formula": "Sc6Ni2Ag", "space_group": "Immm", "property": "magnetic ground state among collinear orders", "method": {"name": "r²SCAN", "program": "dft", "known_error": "On metals of V to Ni other than oxides and halides in our tests, it told rightly whether a magnet has a net moment or is an antiferromagnet in 82 of 96, made strong magnets' net moments 14% too large on average, and gave moments to 13 of 22 that have no magnetic order. Its competing phases and elements may have used any of our builds. Put on one zero, their energies agreed within 0.13 meV per atom in nine of ten, but about one magnetic run in fifty ended in another state."}, "structure": {"cell": {"a": 8.557, "b": 8.985, "c": 9.298}, "sites": [["Sc", "8l", 0, 0.2951, 0.229], ["Sc", "8m", 0.2042, 0, 0.1736], ["Sc", "8n", 0.2969, 0.3144, 0], ["Ni", "4g", 0, 0.143, 0], ["Ni", "4i", 0, 0, 0.3676], ["Ag", "2b", 0, 0.5, 0.5], ["Ag", "2d", 0.5, 0, 0.5]], "relaxed_in": "r²SCAN", "starting_structure": "a calculated one from the Alexandria database"}, "values": {"magnetic_order": "none", "kind_of_order_is_decided_in_this_method": true, "net_moment_μB_per_formula_unit": 0.0}, "ground_state": {"method": "r²SCAN", "program": "dft", "energy_above_hull_meV_per_atom": 29}, "notes_on_the_results": {"notes": ["No lower state came from starting with parallel or opposed spins."]}}